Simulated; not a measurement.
{"formula": "CaIr2", "space_group": "P6_3/mmc", "property": "orbital make-up of the electronic states", "method": {"name": "r²SCAN, with Löwdin's projections of the states", "program": "our DFT code", "known_error": "In our tests on 61 crystals, our DFT code and VASP agreed within 0.05 eV on a centre and 1 point on a share nine times in ten, but another choice of orbitals often changes a share by 10 to 60% of itself, and typically moves a centre by 0.1 eV, or by 0.3 for an early metal's d and 0.7 for a metal's p."}, "notes": ["Our DFT code projects the states on free atoms' orbitals, made orthogonal by Löwdin's method, and our own script averages over energy, so counts and shares are approximate.", "A shell's centre is the mean energy of the middle 80% of its filled states, over all its element's atoms, and its marks are the means around their 10% and 90% points. Its count includes its share of the bonds, so a formally empty shell has one too.", "Energies are from the Fermi level, and states are counted down to −12 eV. A shell may have gaps between its marks, so its centre is a mean and needn't be a level. Weight in a distant band can pull a mark far out, and the centre too.", "Densities of states are of both spins, and are converged to about 5%, except beside narrow peaks and in dips. Those at the Fermi level are averaged over about 0.1 eV, so beside a steep edge they take in its tail.", "The rest of the states lies in shells that aren't named, such as most elements' outer s, or in no orbital, as between the atoms. Most metals' empty p shells aren't projected on, so their neighbours' counts and shares take in part of that weight.", "The empty d shell of Ca is projected on for the shares, and not for the counts.", "The d shell of Ca is wide enough to take in part of the neighbours' states, so its weight at the Fermi level can be too high.", "These states are calculated without spin–orbit coupling, which would split Ir 5d."], "caution": "The crystal's structure or ground state is in some doubt; see the notes after the results.", "values": {"filled_shells": {"Ir 5d": {"electrons_per_atom": 8.1, "centre_eV": -2.86, "lower_mark_eV": -5.1, "upper_mark_eV": -0.6}}, "states_at_the_fermi_level_per_eV_per_atom": 0.7, "mean_states_per_eV_per_atom_in_ranges_from_the_fermi_level": {"−1.5 to 0 eV": 1.01, "−0.3 to 0 eV": 0.95, "0 to 0.3 eV": 0.53, "0 to 1.5 eV": 0.58}, "shares_at_the_fermi_level_percent": {"Ir 5d": 85, "Ca 3d": 6, "the rest": 9}, "states_at_the_fermi_level_per_eV_per_atom_of_its_element": {"Ca 3d": 0.13, "Ir 5d": 0.88}}, "structure": {"cell": {"a": 5.304, "c": 8.713}, "sites": [["Ca", "4f", "1/3", "2/3", 0.0687], ["Ir", "2a", 0, 0, 0], ["Ir", "6h", 0.8298, 0.6596, 0.25]], "relaxed_in": "r²SCAN", "starting_structure": "a calculated one from the Open Quantum Materials Database"}, "ground_state": {"method": "r²SCAN", "program": "our DFT code", "energy_above_hull_meV_per_atom": 0, "magnetic_order": "none"}, "notes_on_the_results": {"notes": ["Within 1.5 eV of the Fermi level the density of states, per eV and atom and averaged over about 0.1 eV, is highest (1.25) at −0.90 eV. Within 1.5 eV of the Fermi level it is lowest (0.29) at +0.65 eV.", "The remaining notes are on the crystal's structure and ground state.", "Learned potentials relaxed some other structures of this formula and put them higher, and DFT didn't calculate them, so one may still be lower."]}, "run_times": {"this_property": ["Our DFT code, r²SCAN single point with density of states, 2 runs (12 atoms, 256 k-points, 1,568-point k-mesh for the density of states): 12 to 26 s each on 16 vCPUs.", "Of these, the runs added for the analysis of the shells (methods run: r²SCAN) used 3.2 vCPU-minutes.", "Of these, the runs added for the analysis of the Fermi level (methods run: r²SCAN) used 6.9 vCPU-minutes.", "A calculation may also rest on runs that weren't added for it."]}}